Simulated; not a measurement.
{"material": "monolayer GeSe on Au(111)", "family": "contacts to monolayer semiconductors", "design": {"channel": "GeSe", "contact": "Au", "face": null}, "system": "monolayer GeSe on Au(111)", "channel": "GeSe", "contact": "Au", "contact_structure": "fcc", "contact_face": "(111)", "method": "One unstrained sheet on a slab of the contact, relaxed in r²SCAN+rVV10 by our DFT code, with 0.1 eV of Gaussian smearing, from a structure that the learned potential PET-MAD had chosen and relaxed. The free sheet's HSE06 band edges, with spin–orbit shifts from r²SCAN in VASP, are placed by the electrostatic potential at the sheet's innermost atoms. The values are the cells' weighted mean.", "check_against_measurements": {"summary": "Against published spectra of 18 monolayers on clean conductors (such as those of Bruix et al.), hole barriers were 0.20 eV off (root mean square, and 0.64 at worst), and the change from one channel to another 0.13 eV off, while three monolayer transistors' electron barriers (Xing et al. and Liu et al.) were 0.16 to 0.63 eV under the calculated ones. The change from one contact to another is much less sure: in those spectra it was 0.23 eV off, no better than predicting no change (0.20), and in devices, mostly of thicker flakes that were calculated as one sheet, it was 0.34 eV off against 0.42, a gain that rests on one laboratory's series, with only 5 of 14 large calculated changes measured at half their size or more. One more measured contact gave no result, as its relaxation didn't settle. A later comparison, with one spectrum each of MoSSe, WSSe, PtTe₂, phosphorene, arsenene and PbI₂ (such as that of Sakano et al.), was worse: their hole barriers were 0.38 eV off (0.73 for phosphorene), and a change of channel 0.41 eV, against 0.73 for predicting none. Beyond those, only the dichalcogenides of Mo and W, PtSe₂, InSe and GaSe were compared. The other properties, the metallic compounds and most of the other contacts weren't.", "properties": {"electron barrier": {"bar": "missed, with an error of 0.23 eV in a change of contact in spectra, against 0.20 for predicting no change, though it met the bar in devices and, over all the spectra, for a change of channel", "least_change_taken_as_resolved": "0.45 eV"}, "hole barrier": {"bar": "missed, with an error of 0.23 eV in a change of contact in spectra, against 0.20 for predicting no change, though it met the bar in devices and, over all the spectra, for a change of channel", "least_change_taken_as_resolved": "0.45 eV"}}, "failed": {"a barrier's change between two contacts, against spectra": "an error in a change of 0.23 eV, against a bar of 0.40 and 0.20 for predicting no change, though it beat that against devices"}}, "limits": "This is an ideal, clean and static contact to an undoped sheet, unlike a metal that is evaporated straight onto one. The free sheet's edges are moved rigidly, which leaves out the contact's screening of the gap and the mixing of their states. Barriers read from transistors can be far lower. Only pure Fe, Co and Ni have spin, and no charge density wave is looked for, though a contact's free top layer can relax into one. The sheet can shift one thin slab's work function by up to about 0.3 eV.", "caution": "Some of these results are doubtful; see the notes after them.", "definitions": "The electron barrier is the sheet's conduction edge less the Fermi level, and the hole barrier the Fermi level less its valence edge. The spacing is between the two facing planes of atoms. The work of separation parts the two without letting either relax.", "free_sheet": {"structure": "puckered", "lattice_A": [3.768, 4.628], "ionisation_energy_eV": 5.114, "electron_affinity_eV": 3.244}, "values": {"electron_barrier_eV": 1.17, "hole_barrier_eV": 0.7, "work_function_of_slab_underside_eV": 5.269, "vacuum_level_change_on_adding_sheet_eV": -0.626, "rigid_work_of_separation_J_per_m2": 0.933, "spacing_between_outer_planes_A": 2.744}, "cells": [{"contact_thickness": "4 planes", "contact_strains": [0.0293, -0.0301], "area_A2": 87.2, "weight": 0.5, "values": {"electron_barrier_eV": 1.168, "hole_barrier_eV": 0.702, "work_function_of_slab_underside_eV": 5.266, "vacuum_level_change_on_adding_sheet_eV": -0.623, "rigid_work_of_separation_J_per_m2": 0.929, "spacing_between_outer_planes_A": 2.748}, "largest_force_eV_per_A": 0.02, "structure_from_learned_potential": {"cell_A": [[3.768, 4.628, 0.0], [-11.305, 9.256, 0.0], [0.0, 0.0, 26.824]], "symbols": ["Ge", "Ge", "Se", "Se", "Ge", "Ge", "Se", "Se", "Ge", "Ge", "Se", "Se", "Ge", "Ge", "Se", "Se", "Ge", "Ge", "Se", "Se", "Au", "Au", "Au", "Au", "Au", "Au", "Au", "Au", "Au", "Au", "Au", "Au", "Au", "Au", "Au", "Au", "Au", "Au", "Au", "Au", "Au", "Au", "Au", "Au", "Au", "Au", "Au", "Au", "Au", "Au", "Au", "Au", "Au", "Au", "Au", "Au", "Au", "Au", "Au", "Au", "Au", "Au", "Au", "Au", "Au", "Au", "Au", "Au"], "positions_A": [[-4.8, 13.282, 16.905], [-2.96, 15.797, 19.719], [-4.86, 14.164, 19.328], [-2.939, 16.323, 17.208], [-1.026, 9.136, 16.94], [0.914, 11.388, 19.699], [-0.96, 9.669, 19.492], [0.894, 12.013, 17.192], [-1.131, 13.526, 16.951], [0.802, 15.853, 19.824], [-1.082, 14.126, 19.533], [0.829, 16.311, 17.332], [2.864, 4.284, 16.821], [4.678, 6.71, 19.572], [2.781, 5.088, 19.282], [4.672, 7.341, 17.073], [2.749, 9.082, 16.813], [4.661, 11.399, 19.591], [2.8, 9.703, 19.35], [4.626, 12.019, 17.103], [-0.038, 0.003, 14.352], [1.876, 2.285, 14.259], [-0.937, 2.675, 14.242], [-3.753, 3.045, 14.255], [0.946, 5.004, 14.29], [-1.845, 5.368, 14.382], [-4.697, 5.716, 14.422], [-7.496, 6.164, 14.283], [-2.814, 8.026, 14.258], [-5.592, 8.486, 14.333], [-8.456, 8.9, 14.363], [-6.57, 11.19, 14.272], [-7.851, 12.212, 11.886], [-9.735, 9.898, 11.886], [-1.256, 1.028, 11.886], [-0.314, 6.042, 11.886], [0.628, 3.342, 11.886], [-2.198, 3.728, 11.886], [-5.024, 4.114, 11.886], [-4.082, 9.127, 11.886], [-3.14, 6.428, 11.886], [-5.966, 6.813, 11.886], [-8.793, 7.199, 11.886], [-6.909, 9.513, 11.886], [-8.165, 10.541, 9.465], [-6.28, 12.855, 9.465], [2.198, 3.985, 9.465], [-0.628, 4.371, 9.465], [0.314, 1.671, 9.465], [1.256, 6.685, 9.465], [-1.57, 7.07, 9.465], [-4.396, 7.456, 9.465], [-3.454, 4.756, 9.465], [-2.512, 9.77, 9.465], [-5.338, 10.156, 9.465], [-7.223, 7.842, 9.465], [-8.479, 8.87, 7.0], [-6.594, 11.184, 7.0], [1.884, 2.314, 7.0], [-0.942, 2.7, 7.0], [3.768, 4.628, 7.0], [0.942, 5.014, 7.0], [-1.884, 5.399, 7.0], [-4.71, 5.785, 7.0], [-3.768, 3.085, 7.0], [-2.826, 8.099, 7.0], [-5.652, 8.484, 7.0], [-7.537, 6.17, 7.0]]}, "structure_after_dft": {"cell_A": [[3.768, 4.628, 0.0], [-11.305, 9.256, 0.0], [0.0, 0.0, 26.824]], "symbols": ["Ge", "Ge", "Se", "Se", "Ge", "Ge", "Se", "Se", "Ge", "Ge", "Se", "Se", "Ge", "Ge", "Se", "Se", "Ge", "Ge", "Se", "Se", "Au", "Au", "Au", "Au", "Au", "Au", "Au", "Au", "Au", "Au", "Au", "Au", "Au", "Au", "Au", "Au", "Au", "Au", "Au", "Au", "Au", "Au", "Au", "Au", "Au", "Au", "Au", "Au", "Au", "Au", "Au", "Au", "Au", "Au", "Au", "Au", "Au", "Au", "Au", "Au", "Au", "Au", "Au", "Au", "Au", "Au", "Au", "Au"], "positions_A": [[-4.818, 13.359, 16.862], [-2.968, 15.827, 19.665], [-4.876, 14.198, 19.352], [-2.948, 16.343, 17.144], [-1.018, 9.217, 16.916], [0.901, 11.46, 19.64], [-0.967, 9.724, 19.502], [0.897, 12.052, 17.119], [-1.178, 13.515, 16.884], [0.768, 15.878, 19.769], [-1.106, 14.131, 19.493], [0.787, 16.313, 17.272], [2.861, 4.327, 16.804], [4.656, 6.745, 19.546], [2.766, 5.102, 19.304], [4.655, 7.364, 17.036], [2.745, 9.128, 16.799], [4.667, 11.438, 19.579], [2.783, 9.762, 19.354], [4.624, 12.063, 17.092], [-0.01, -0.026, 14.275], [1.9, 2.274, 14.208], [-0.908, 2.664, 14.189], [-3.719, 3.044, 14.216], [0.973, 4.992, 14.204], [-1.826, 5.346, 14.301], [-4.676, 5.704, 14.335], [-7.471, 6.16, 14.236], [-2.787, 8.028, 14.208], [-5.576, 8.468, 14.266], [-8.441, 8.857, 14.276], [-6.548, 11.188, 14.23], [-7.851, 12.212, 11.853], [-9.735, 9.898, 11.853], [-1.256, 1.028, 11.853], [-0.314, 6.042, 11.853], [0.628, 3.342, 11.853], [-2.198, 3.728, 11.853], [-5.024, 4.114, 11.853], [-4.082, 9.127, 11.853], [-3.14, 6.428, 11.853], [-5.966, 6.813, 11.853], [-8.793, 7.199, 11.853], [-6.909, 9.513, 11.853], [-8.165, 10.541, 9.506], [-6.28, 12.855, 9.506], [2.198, 3.985, 9.506], [-0.628, 4.371, 9.506], [0.314, 1.671, 9.506], [1.256, 6.685, 9.506], [-1.57, 7.07, 9.506], [-4.396, 7.456, 9.506], [-3.454, 4.756, 9.506], [-2.512, 9.77, 9.506], [-5.338, 10.156, 9.506], [-7.223, 7.842, 9.506], [-8.479, 8.87, 7.102], [-6.594, 11.184, 7.102], [1.884, 2.314, 7.102], [-0.942, 2.7, 7.102], [3.768, 4.628, 7.102], [0.942, 5.014, 7.102], [-1.884, 5.399, 7.102], [-4.71, 5.785, 7.102], [-3.768, 3.085, 7.102], [-2.826, 8.099, 7.102], [-5.652, 8.484, 7.102], [-7.537, 6.17, 7.102]]}}, {"contact_thickness": "5 planes", "contact_strains": [0.0293, -0.0301], "area_A2": 87.2, "weight": 0.5, "values": {"electron_barrier_eV": 1.173, "hole_barrier_eV": 0.698, "work_function_of_slab_underside_eV": 5.272, "vacuum_level_change_on_adding_sheet_eV": -0.629, "rigid_work_of_separation_J_per_m2": 0.937, "spacing_between_outer_planes_A": 2.741}, "largest_force_eV_per_A": 0.018, "structure_from_learned_potential": {"cell_A": [[3.768, 4.628, 0.0], [-11.305, 9.256, 0.0], [0.0, 0.0, 29.246]], "symbols": ["Ge", "Ge", "Se", "Se", "Ge", "Ge", "Se", "Se", "Ge", "Ge", "Se", "Se", "Ge", "Ge", "Se", "Se", "Ge", "Ge", "Se", "Se", "Au", "Au", "Au", "Au", "Au", "Au", "Au", "Au", "Au", "Au", "Au", "Au", "Au", "Au", "Au", "Au", "Au", "Au", "Au", "Au", "Au", "Au", "Au", "Au", "Au", "Au", "Au", "Au", "Au", "Au", "Au", "Au", "Au", "Au", "Au", "Au", "Au", "Au", "Au", "Au", "Au", "Au", "Au", "Au", "Au", "Au", "Au", "Au", "Au", "Au", "Au", "Au", "Au", "Au", "Au", "Au", "Au", "Au", "Au", "Au"], "positions_A": [[-4.802, 13.285, 19.326], [-2.963, 15.801, 22.14], [-4.862, 14.168, 21.75], [-2.941, 16.326, 19.63], [-1.028, 9.136, 19.36], [0.911, 11.391, 22.122], [-0.962, 9.672, 21.912], [0.89, 12.016, 19.614], [-1.134, 13.529, 19.37], [0.8, 15.856, 22.246], [-1.086, 14.13, 21.953], [0.826, 16.314, 19.753], [2.859, 4.283, 19.24], [4.673, 6.713, 21.996], [2.777, 5.09, 21.704], [4.668, 7.339, 19.495], [2.748, 9.082, 19.234], [4.659, 11.401, 22.015], [2.798, 9.707, 21.771], [4.623, 12.022, 19.526], [-0.037, 0.002, 16.77], [1.879, 2.284, 16.676], [-0.937, 2.674, 16.66], [-3.753, 3.044, 16.672], [0.947, 5.001, 16.707], [-1.845, 5.366, 16.804], [-4.696, 5.716, 16.844], [-7.494, 6.163, 16.699], [-2.812, 8.024, 16.675], [-5.591, 8.484, 16.751], [-8.454, 8.899, 16.781], [-6.567, 11.188, 16.688], [-7.851, 12.212, 14.3], [-9.735, 9.898, 14.3], [-1.256, 1.028, 14.3], [-0.314, 6.042, 14.3], [0.628, 3.342, 14.3], [-2.198, 3.728, 14.3], [-5.024, 4.114, 14.3], [-4.082, 9.127, 14.3], [-3.14, 6.428, 14.3], [-5.966, 6.813, 14.3], [-8.793, 7.199, 14.3], [-6.909, 9.513, 14.3], [-8.165, 10.541, 11.888], [-6.28, 12.855, 11.888], [2.198, 3.985, 11.888], [-0.628, 4.371, 11.888], [0.314, 1.671, 11.888], [1.256, 6.685, 11.888], [-1.57, 7.07, 11.888], [-4.396, 7.456, 11.888], [-3.454, 4.756, 11.888], [-2.512, 9.77, 11.888], [-5.338, 10.156, 11.888], [-7.223, 7.842, 11.888], [-8.479, 8.87, 9.466], [-6.594, 11.184, 9.466], [1.884, 2.314, 9.466], [-0.942, 2.7, 9.466], [3.768, 4.628, 9.466], [0.942, 5.014, 9.466], [-1.884, 5.399, 9.466], [-4.71, 5.785, 9.466], [-3.768, 3.085, 9.466], [-2.826, 8.099, 9.466], [-5.652, 8.484, 9.466], [-7.537, 6.17, 9.466], [-8.793, 7.199, 7.0], [-6.909, 9.513, 7.0], [-9.735, 9.898, 7.0], [-1.256, 1.028, 7.0], [-7.851, 12.212, 7.0], [0.628, 3.342, 7.0], [-2.198, 3.728, 7.0], [-5.024, 4.114, 7.0], [-0.314, 6.042, 7.0], [-3.14, 6.428, 7.0], [-5.966, 6.813, 7.0], [-4.082, 9.127, 7.0]]}, "structure_after_dft": {"cell_A": [[3.768, 4.628, 0.0], [-11.305, 9.256, 0.0], [0.0, 0.0, 29.246]], "symbols": ["Ge", "Ge", "Se", "Se", "Ge", "Ge", "Se", "Se", "Ge", "Ge", "Se", "Se", "Ge", "Ge", "Se", "Se", "Ge", "Ge", "Se", "Se", "Au", "Au", "Au", "Au", "Au", "Au", "Au", "Au", "Au", "Au", "Au", "Au", "Au", "Au", "Au", "Au", "Au", "Au", "Au", "Au", "Au", "Au", "Au", "Au", "Au", "Au", "Au", "Au", "Au", "Au", "Au", "Au", "Au", "Au", "Au", "Au", "Au", "Au", "Au", "Au", "Au", "Au", "Au", "Au", "Au", "Au", "Au", "Au", "Au", "Au", "Au", "Au", "Au", "Au", "Au", "Au", "Au", "Au", "Au", "Au"], "positions_A": [[-4.821, 13.35, 19.256], [-2.974, 15.822, 22.065], [-4.884, 14.193, 21.74], [-2.949, 16.335, 19.544], [-1.022, 9.229, 19.309], [0.9, 11.465, 22.027], [-0.967, 9.727, 21.898], [0.896, 12.063, 19.504], [-1.18, 13.525, 19.282], [0.766, 15.88, 22.167], [-1.108, 14.129, 21.896], [0.787, 16.311, 19.67], [2.862, 4.318, 19.192], [4.651, 6.744, 21.934], [2.76, 5.101, 21.689], [4.648, 7.368, 19.425], [2.74, 9.135, 19.189], [4.665, 11.44, 21.959], [2.779, 9.765, 21.746], [4.618, 12.07, 19.472], [-0.002, -0.036, 16.674], [1.906, 2.263, 16.606], [-0.902, 2.651, 16.589], [-3.713, 3.031, 16.609], [0.98, 4.981, 16.605], [-1.822, 5.336, 16.697], [-4.671, 5.694, 16.735], [-7.467, 6.15, 16.637], [-2.785, 8.018, 16.6], [-5.575, 8.459, 16.662], [-8.435, 8.848, 16.673], [-6.543, 11.178, 16.628], [-7.851, 12.212, 14.254], [-9.735, 9.898, 14.254], [-1.256, 1.028, 14.254], [-0.314, 6.042, 14.254], [0.628, 3.342, 14.254], [-2.198, 3.728, 14.254], [-5.024, 4.114, 14.254], [-4.082, 9.127, 14.254], [-3.14, 6.428, 14.254], [-5.966, 6.813, 14.254], [-8.793, 7.199, 14.254], [-6.909, 9.513, 14.254], [-8.165, 10.541, 11.896], [-6.28, 12.855, 11.896], [2.198, 3.985, 11.896], [-0.628, 4.371, 11.896], [0.314, 1.671, 11.896], [1.256, 6.685, 11.896], [-1.57, 7.07, 11.896], [-4.396, 7.456, 11.896], [-3.454, 4.756, 11.896], [-2.512, 9.77, 11.896], [-5.338, 10.156, 11.896], [-7.223, 7.842, 11.896], [-8.479, 8.87, 9.54], [-6.594, 11.184, 9.54], [1.884, 2.314, 9.54], [-0.942, 2.7, 9.54], [3.768, 4.628, 9.54], [0.942, 5.014, 9.54], [-1.884, 5.399, 9.54], [-4.71, 5.785, 9.54], [-3.768, 3.085, 9.54], [-2.826, 8.099, 9.54], [-5.652, 8.484, 9.54], [-7.537, 6.17, 9.54], [-8.793, 7.199, 7.146], [-6.909, 9.513, 7.146], [-9.735, 9.898, 7.146], [-1.256, 1.028, 7.146], [-7.851, 12.212, 7.146], [0.628, 3.342, 7.146], [-2.198, 3.728, 7.146], [-5.024, 4.114, 7.146], [-0.314, 6.042, 7.146], [-3.14, 6.428, 7.146], [-5.966, 6.813, 7.146], [-4.082, 9.127, 7.146]]}}], "notes_on_the_results": {"known_limit": "For monolayer GeSe on Au(111), the barriers depend on where in the sheet its HSE06 edges are lined up. If r²SCAN+rVV10's potential is read at the face that is away from the contact, in place of the innermost atoms, the electron barrier is about 0.14 eV higher, and the hole barrier as much lower, which is 7% of the sheet's gap. Which reading is the better is untested here, so that is an uncertainty, and not a correction. Both come from the same runs of our DFT code, and differ because the contact doesn't shift the potential evenly through the sheet.", "notes": ["some of the sheet's atoms lie about a bond's length from the contact's, so mixed states may lie in its gap"]}, "run_times": ["starting structure from the learned potential PET-MAD, 2 runs (68 to 80 atoms): 56 to 65 s each on 16 vCPUs (AMD EPYC).", "r²SCAN+rVV10 relaxation in our DFT code, 2 runs (68 to 80 atoms): 419 to 672 s each on 16 vCPUs (AMD EPYC).", "r²SCAN+rVV10 single point in our DFT code, 2 runs (68 to 80 atoms): 117 to 379 s each on 60 vCPUs (AMD EPYC, Intel Xeon).", "r²SCAN+rVV10 single points on the whole and its two parts in our DFT code, 2 runs (68 to 80 atoms): 200 to 250 s each on 16 vCPUs (AMD EPYC)."]}